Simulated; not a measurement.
{"material": "amorphous SiO₂/largely crystalline HfO₂ with an oxide layer of 50% Ce and 50% Li", "family": "dipole layers between amorphous silica and largely crystalline hafnia", "design": {"dopant": "Li", "codopant": "Ce", "share": 50}, "added_cations_1e14_per_cm2": {"Ce": 3.63, "Li": 3.63}, "method": "Learned potentials made this structure. NEP89 quenched the two films, and PET-MAD relaxed them, and then, with every mass set to 25 u, melted the middle of the stack at 5000 K, held it at 3200 K for 4.5 ps, cooled it to 1400 K in 9 ps and then to 100 K, and relaxed it. r²SCAN at 500 eV (PAW, Γ point, dipole correction) then relaxed it for up to 12 steps, towards 0.12 eV/Å. Atoms tagged 0 stayed where the potentials put them, and those tagged 2 moved as one body. The undoped stacks' and crystalline oxides' values were calculated beforehand in the DFT code, with the same PAW files. A threshold shift is the vacuum step of a blank, which is the same stack with a layer of HfO₂, less this stack's.", "check_against_measurements": "This method missed its check: for six elements, differences between mean shifts were 0.32 V off, where 0.25 was allowed and predicting no change gives 0.44. That supports a large change's direction, and not its size. The other quantities are unchecked. No measured shift was compared for Ce. No measured shift was compared for Li.", "limits": "There is no silicon channel, gate metal or fixed charge, and the layer was put at the interface by hand. The potentials have no explicit long-range electrostatics. PET-MAD's energies favour large dipoles more than r²SCAN's do, so it probably exaggerates differences between layers. The slab's free faces can set its gap. The melt's height is fixed by an assumed volume for each oxide, which the added thickness mostly repeats.", "note": "This is one small glass. Its step scatters from glass to glass by 0.6 to 1.2 V, depending on the layer, so only the mean of many is a prediction. A state's shares are as the DFT code divides it among the atoms, and another division would give other shares.", "zero_of_the_shifts": "The blank only adds HfO₂ to HfO₂, which should shift nothing, yet its vacuum step lies 0.26 ± 0.05 V from that of the stack with no layer, for an unknown cause. So the zero of these shifts is unsure by about that much, and those from the blank were mostly more negative than the measured ones.", "threshold_shift_of_all_cells_V": {"mean": -0.729, "standard_error": 0.064, "cells": 121, "mean_from_the_stack_with_no_layer": -0.467}, "r2SCAN": {"vacuum_step_hafnia_less_silica_eV": -0.653, "slab_gap_eV": 1.551, "highest_filled_state_shares": {"O": 0.94, "Si": 0.02, "Hf": 0.03, "Li": 0.0, "Ce": 0.01}, "lowest_empty_state_shares": {"O": 0.04, "Si": 0.0, "Hf": 0.0, "Li": 0.0, "Ce": 0.96}, "threshold_shift_V": -0.896, "largest_force_left_eV_per_angstrom": 0.094, "dopants": {"Ce": {"effective_coordination_number": 4.58, "oxygen_bond_angstrom": 2.203, "share_of_its_oxygens_on_Si": 0.39, "share_of_its_oxygens_on_Hf": 0.56}, "Li": {"effective_coordination_number": 2.97, "oxygen_bond_angstrom": 1.896, "share_of_its_oxygens_on_Si": 0.33, "share_of_its_oxygens_on_Hf": 0.67}}, "Si_O_Si_bridges": 42, "oxygens_on_one_Si": 12, "O_O_bonds": 0}, "structure_from_the_learned_potentials": {"cell_angstrom": [10.5, 10.5, 29.0], "elements": "O O Si O O O O O O O Si O O O Si Si O O Si Si O O Si Si O O Si O Si Si O Si Si Si Si Si O Si Si O Si O Si O O O O O Si O O O O O O Si O O O O O O O Si O O Si O O O O O Hf O O Hf O O O O O Hf Hf Hf O Hf O O O O Hf O O O Hf O O Hf Hf O O O O O O O Hf O O O Hf Hf Hf O O O O O O O O Hf O O O Hf Hf Hf O Hf O Hf O O Hf O O O O Hf Hf Hf O O O O Li O O Ce O Li O Ce Ce Li Ce O O Li O O", "tags": "010111010010110100001001011111000111000000000101000011110111110111111000211212212211112222212211112211211212211121122121221121121222211211221221111111111111111111", "positions_angstrom": [[8.918, 8.432, 8.576], [3.502, 10.402, 12.481], [9.775, 1.052, 7.343], [5.698, 0.374, 11.231], [0.19, 9.052, 10.511], [9.75, 0.584, 13.832], [4.837, 8.443, 8.174], [7.314, 1.986, 14.188], [6.283, 1.078, 8.79], [0.777, 1.049, 6.756], [0.278, 7.282, 14.476], [5.702, 6.305, 5.746], [1.174, 0.895, 11.519], [4.95, 6.482, 10.128], [7.134, 6.383, 6.618], [2.384, 1.071, 12.6], [3.78, 4.45, 5.491], [2.109, 9.531, 5.631], [1.842, 8.138, 6.472], [5.511, 2.351, 8.145], [1.868, 9.318, 16.215], [2.535, 3.349, 7.445], [4.111, 5.93, 6.142], [8.631, 3.403, 10.642], [6.579, 3.515, 7.922], [3.2, 2.548, 12.464], [0.485, 1.547, 10.178], [3.141, 5.212, 12.228], [4.118, 3.934, 12.723], [9.101, 8.917, 10.081], [4.159, 5.885, 7.766], [8.142, 3.76, 7.644], [2.794, 3.078, 9.014], [0.185, 4.373, 13.926], [1.764, 5.035, 11.344], [0.204, 7.672, 11.433], [8.94, 2.442, 7.043], [2.239, 0.499, 6.329], [9.228, 8.556, 6.986], [8.087, 7.658, 6.216], [5.133, 6.892, 8.609], [8.111, 5.044, 6.619], [3.501, 2.99, 6.18], [4.367, 2.756, 9.214], [4.866, 2.257, 6.67], [10.104, 2.743, 10.789], [2.849, 6.98, 5.823], [7.598, 2.151, 10.741], [3.508, 9.333, 8.504], [3.264, 0.193, 7.61], [6.653, 6.576, 8.161], [2.259, 8.384, 8.041], [9.021, 7.547, 11.097], [1.189, 6.507, 10.856], [0.679, 4.425, 12.36], [4.54, 9.742, 11.426], [0.204, 7.961, 6.529], [2.225, 4.262, 9.996], [7.991, 10.034, 10.387], [4.492, 3.869, 14.314], [5.129, 8.344, 11.889], [3.2, 3.012, 17.593], [8.663, 4.085, 9.155], [6.916, 0.78, 10.277], [3.594, 9.652, 10.066], [8.225, 4.539, 11.702], [8.883, 1.749, 14.483], [1.821, 1.85, 9.34], [1.594, 6.823, 15.298], [9.102, 10.183, 6.734], [2.8, 1.732, 5.398], [9.939, 0.973, 8.963], [10.295, 8.07, 23.175], [7.646, 5.186, 15.687], [9.035, 1.276, 16.069], [6.795, 2.822, 23.178], [1.557, 5.352, 19.992], [1.548, 4.116, 23.55], [3.295, 1.347, 21.788], [6.763, 0.023, 17.873], [10.293, 9.322, 21.592], [3.295, 2.821, 23.176], [1.944, 7.527, 17.12], [1.396, 1.382, 18.434], [10.057, 4.999, 17.704], [5.091, 6.776, 18.281], [8.545, 1.676, 23.602], [3.295, 6.598, 21.79], [6.796, 6.597, 21.79], [8.543, 9.365, 23.55], [8.545, 5.485, 22.077], [8.607, 7.956, 19.508], [10.296, 6.6, 21.786], [1.544, 1.674, 23.6], [0.34, 10.419, 15.488], [6.836, 6.422, 13.316], [8.53, 0.013, 19.863], [10.413, 4.171, 19.457], [3.295, 8.071, 23.177], [5.044, 1.675, 23.601], [1.882, 0.937, 14.134], [1.445, 3.975, 14.821], [10.294, 1.348, 21.789], [3.86, 8.358, 17.582], [10.312, 10.344, 17.851], [5.046, 6.925, 23.602], [3.25, 4.128, 19.295], [6.794, 9.32, 21.593], [10.294, 4.072, 21.595], [8.514, 4.962, 19.895], [6.896, 9.128, 19.414], [8.546, 1.092, 18.042], [6.796, 8.07, 23.177], [4.712, 1.216, 16.134], [1.475, 0.0, 19.964], [5.041, 4.116, 23.55], [8.541, 4.117, 23.552], [4.942, 5.377, 19.954], [6.795, 1.348, 21.79], [5.176, 0.096, 19.893], [8.547, 6.924, 23.602], [5.045, 0.235, 22.077], [5.553, 4.257, 12.065], [9.94, 2.335, 18.775], [3.295, 4.071, 21.592], [3.438, 9.396, 19.451], [6.635, 4.062, 19.474], [1.544, 0.235, 22.074], [5.064, 8.04, 19.818], [5.045, 5.485, 22.078], [5.044, 9.365, 23.55], [8.543, 0.236, 22.077], [6.794, 4.07, 21.594], [3.234, 5.87, 18.01], [10.376, 8.958, 19.368], [1.543, 9.366, 23.548], [6.741, 7.862, 17.75], [1.841, 8.13, 19.304], [3.295, 9.32, 21.593], [10.295, 2.821, 23.178], [5.18, 1.382, 18.135], [1.544, 5.486, 22.078], [1.544, 6.925, 23.602], [6.51, 5.32, 17.978], [3.285, 0.457, 18.209], [10.004, 5.84, 14.217], [3.587, 9.979, 16.459], [4.914, 2.882, 19.509], [0.003, 7.619, 17.78], [2.93, 2.611, 15.494], [7.096, 2.527, 18.255], [3.825, 7.008, 11.581], [9.983, 8.491, 15.185], [7.024, 4.314, 14.1], [8.558, 6.431, 17.561], [2.726, 6.718, 19.922], [6.782, 6.358, 11.413], [1.219, 1.549, 16.465], [0.611, 7.862, 12.957], [5.996, 0.951, 14.868], [1.66, 2.914, 19.666], [9.466, 3.283, 14.142]]}, "structure_after_r2SCAN": {"cell_angstrom": [10.5, 10.5, 29.0], "elements": "O O Si O O O O O O O Si O O O Si Si O O Si Si O O Si Si O O Si O Si Si O Si Si Si Si Si O Si Si O Si O Si O O O O O Si O O O O O O Si O O O O O O O Si O O Si O O O O O Hf O O Hf O O O O O Hf Hf Hf O Hf O O O O Hf O O O Hf O O Hf Hf O O O O O O O Hf O O O Hf Hf Hf O O O O O O O O Hf O O O Hf Hf Hf O Hf O Hf O O Hf O O O O Hf Hf Hf O O O O Li O O Ce O Li O Ce Ce Li Ce O O Li O O", "tags": "010111010010110100001001011111000111000000000101000011110111110111111000211212212211112222212211112211211212211121122121221121121222211211221221111111111111111111", "positions_angstrom": [[8.918, 8.432, 8.576], [3.471, 10.505, 12.487], [9.775, 1.052, 7.343], [5.668, 0.386, 11.226], [0.184, 9.124, 10.462], [9.604, 0.842, 13.764], [4.837, 8.443, 8.174], [7.117, 2.178, 14.138], [6.283, 1.078, 8.79], [0.777, 1.049, 6.756], [0.158, 7.45, 14.381], [5.702, 6.305, 5.746], [1.15, 0.945, 11.537], [4.956, 6.516, 10.135], [7.134, 6.383, 6.618], [2.336, 1.152, 12.635], [3.78, 4.45, 5.491], [2.109, 9.531, 5.631], [1.842, 8.138, 6.472], [5.511, 2.351, 8.145], [1.592, 9.52, 16.254], [2.535, 3.349, 7.445], [4.111, 5.93, 6.142], [8.587, 3.428, 10.647], [6.579, 3.515, 7.922], [3.134, 2.648, 12.523], [0.462, 1.571, 10.187], [3.029, 5.299, 12.212], [4.016, 4.06, 12.763], [9.093, 8.964, 10.064], [4.159, 5.885, 7.766], [8.142, 3.76, 7.644], [2.794, 3.078, 9.014], [0.013, 4.552, 13.828], [1.688, 5.1, 11.279], [0.218, 7.733, 11.367], [8.94, 2.442, 7.043], [2.239, 0.499, 6.329], [9.228, 8.556, 6.986], [8.087, 7.658, 6.216], [5.133, 6.892, 8.609], [8.111, 5.044, 6.619], [3.501, 2.99, 6.18], [4.367, 2.756, 9.214], [4.866, 2.257, 6.67], [10.054, 2.748, 10.8], [2.849, 6.98, 5.823], [7.551, 2.177, 10.754], [3.508, 9.333, 8.504], [3.264, 0.193, 7.61], [6.653, 6.576, 8.161], [2.259, 8.384, 8.041], [9.029, 7.601, 11.082], [1.17, 6.571, 10.729], [0.532, 4.56, 12.258], [4.482, 9.791, 11.442], [0.204, 7.961, 6.529], [2.211, 4.278, 9.978], [7.96, 10.05, 10.376], [4.351, 4.074, 14.358], [5.043, 8.385, 11.913], [3.029, 3.246, 17.562], [8.663, 4.085, 9.155], [6.889, 0.799, 10.287], [3.562, 9.666, 10.066], [8.137, 4.595, 11.658], [8.693, 1.959, 14.428], [1.806, 1.867, 9.352], [1.386, 6.994, 15.319], [9.102, 10.183, 6.734], [2.8, 1.732, 5.398], [9.939, 0.973, 8.963], [9.993, 8.303, 23.149], [7.59, 5.343, 15.777], [8.775, 1.455, 16.006], [6.493, 3.055, 23.152], [1.263, 5.561, 19.979], [1.246, 4.348, 23.524], [2.993, 1.58, 21.762], [6.477, 0.233, 17.844], [9.991, 9.554, 21.566], [2.993, 3.054, 23.15], [1.631, 7.722, 17.143], [1.081, 1.579, 18.388], [9.898, 5.278, 17.729], [4.79, 6.995, 18.275], [8.243, 1.909, 23.576], [2.993, 6.831, 21.764], [6.494, 6.83, 21.764], [8.241, 9.598, 23.524], [8.243, 5.718, 22.051], [8.313, 8.179, 19.519], [9.994, 6.832, 21.76], [1.242, 1.907, 23.574], [0.124, 10.611, 15.448], [6.77, 6.536, 13.346], [8.253, 0.237, 19.818], [10.134, 4.368, 19.445], [2.993, 8.304, 23.151], [4.742, 1.908, 23.575], [1.798, 1.011, 14.15], [1.273, 4.152, 14.714], [9.992, 1.581, 21.763], [3.563, 8.57, 17.586], [10.029, 10.583, 17.805], [4.744, 7.158, 23.576], [2.968, 4.348, 19.274], [6.492, 9.553, 21.567], [9.992, 4.305, 21.569], [8.216, 5.188, 19.827], [6.599, 9.348, 19.396], [8.258, 1.307, 17.993], [6.494, 8.303, 23.151], [4.507, 1.429, 16.114], [1.17, 0.228, 19.932], [4.739, 4.349, 23.524], [8.239, 4.35, 23.526], [4.66, 5.604, 19.934], [6.493, 1.581, 21.764], [4.875, 0.32, 19.861], [8.245, 7.157, 23.576], [4.743, 0.468, 22.051], [5.457, 4.402, 12.122], [9.643, 2.556, 18.721], [2.993, 4.304, 21.566], [3.135, 9.616, 19.422], [6.334, 4.282, 19.443], [1.242, 0.468, 22.048], [4.763, 8.266, 19.813], [4.743, 5.718, 22.052], [4.742, 9.598, 23.524], [8.241, 0.469, 22.051], [6.492, 4.303, 21.568], [2.923, 6.095, 18.021], [10.066, 9.202, 19.348], [1.241, 9.598, 23.522], [6.455, 8.06, 17.764], [1.52, 8.352, 19.291], [2.993, 9.552, 21.567], [9.993, 3.054, 23.152], [4.889, 1.614, 18.142], [1.242, 5.718, 22.052], [1.242, 7.158, 23.576], [6.168, 5.506, 17.925], [2.99, 0.679, 18.17], [9.856, 6.034, 14.078], [3.325, 10.157, 16.438], [4.631, 3.099, 19.528], [-0.339, 7.921, 17.71], [2.734, 2.785, 15.486], [6.81, 2.737, 18.242], [3.776, 7.044, 11.567], [9.84, 8.711, 14.948], [6.843, 4.479, 14.219], [8.288, 6.622, 17.614], [2.415, 6.94, 19.901], [6.754, 6.408, 11.445], [0.967, 1.783, 16.41], [0.685, 7.919, 12.872], [5.855, 1.084, 14.923], [1.384, 3.122, 19.593], [9.264, 3.5, 14.103]]}, "run_times": ["melt and quench of 2 cells with the learned potential PET-MAD, 64 runs (162 atoms): 2,129 to 5,358 s each on 4 vCPUs (AMD EPYC, Intel Xeon).", "r²SCAN relaxation, 128 runs (162 atoms): 332 to 5,263 s each on 16 vCPUs (AMD EPYC, Intel Xeon).", "HSE06 single point, 4 runs (162 atoms): 456 to 1,578 s each on 16 vCPUs (AMD EPYC, Intel Xeon)."]}